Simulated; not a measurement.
{"formula": "AgS2O6F2", "space_group": "P2_1/c", "property": "dielectric response", "method": {"name": "r²SCAN finite displacements for the vibrations and the Born charges, by forces and Berry phases, and HSE06 perturbation theory for the electronic permittivity, at 0 K, in its magnetic order", "program": "dft", "known_error": "In our tests of this method on magnetic insulators in which HSE06 gave a value, most of them with a U, the electronic permittivity was typically 5% from the measured one (12 crystals, whose mean errors reached 10%), and the static one typically 7% (15, many measured at room temperature, whose mean errors reached 21%), but no tested crystal had a moment on a 4d or 5d metal."}, "notes": ["Perturbation theory here doesn't take r²SCAN with spin, so the electronic permittivity is HSE06's, on the same structure.", "The indices and the reflectance, at normal incidence, hold well below the gap and above the vibrations, and the polarisability is by Clausius and Mossotti's relation. A single permittivity is a mean over directions, and the single index and the reflectance follow from the mean electronic permittivity. The principal indices are listed lowest first, and the birefringence is their spread.", "Tensors have x along a and y in the plane of a and b, and a Born tensor is that of the atom at its site's listed position, with a row for each direction of the field. An element's sites are numbered in the structure's order.", "The listed frequencies are harmonic, at Γ and transverse, with each degenerate set given once. Stability away from Γ wasn't calculated.", "The remaining notes are on the crystal's structure and ground state.", "r²SCAN can choose the wrong magnetic order, or give one to a crystal that really has none."], "caution": "Some of these results are doubtful; see the notes after them.", "structure": {"cell": {"a": 10.24, "b": 7.819, "c": 8.965, "beta": 113.46}, "sites": [["Ag", "2a", 0, 0, 0], ["Ag", "2d", 0.5, 0, 0.5], ["S", "4e", 0.1467, 0.2193, 0.3306], ["S", "4e", 0.344, 0.7344, 0.2034], ["O", "4e", 0.0255, 0.2045, 0.174], ["O", "4e", 0.1465, 0.1186, 0.9108], ["O", "4e", 0.2101, 0.6906, 0.6798], ["O", "4e", 0.282, 0.1744, 0.3311], ["O", "4e", 0.3515, 0.6641, 0.0567], ["O", "4e", 0.4709, 0.6641, 0.7957], ["F", "4e", 0.114, 0.0833, 0.4392], ["F", "4e", 0.3585, 0.5747, 0.3134]], "relaxed_in": "r²SCAN", "starting_structure": "a calculated one from the Materials Project"}, "values": {"static_permittivity": 5.48, "electronic_permittivity": 2.88, "ionic_permittivity": 2.6, "refractive_index": 1.7, "principal_refractive_indices": [1.579, 1.719, 1.789], "birefringence": 0.21, "reflectance_below_the_gap": 0.067, "electronic_polarisability_Å3_per_formula_unit": 15.2, "static_permittivity_tensor": [[3.85, 0, -0.23], [0, 6.1, 0], [-0.23, 0, 6.5]], "electronic_permittivity_tensor": [[2.63, 0, -0.28], [0, 2.95, 0], [-0.28, 0, 3.07]], "born_charges_e": [{"site": "Ag1", "mean": 2.52, "tensor": [[2.15, -0.02, -0.27], [0.78, 2.63, 0], [-0.58, 0.1, 2.76]]}, {"site": "Ag2", "mean": 2.52, "tensor": [[2.16, -0.03, -0.14], [0.71, 2.74, 0.2], [-0.47, -0.01, 2.66]]}, {"site": "S1", "mean": 3.81, "tensor": [[2.59, -1.39, -0.85], [1.19, 3.83, 2.02], [1.38, 0.37, 5.01]]}, {"site": "S2", "mean": 3.8, "tensor": [[2.97, -0.38, -1.5], [1.31, 4.03, 1.85], [1.77, 1.33, 4.39]]}, {"site": "O1", "mean": -1.39, "tensor": [[-0.69, 0.19, 0.05], [-0.46, -0.88, -1.31], [-0.93, -0.45, -2.61]]}, {"site": "O2", "mean": -1.6, "tensor": [[-0.89, -1.08, 0.74], [-0.29, -2.2, 1.44], [0.02, 1.13, -1.71]]}, {"site": "O3", "mean": -1.25, "tensor": [[-1.61, -0.56, 0.1], [-0.23, -1.02, 0.34], [-0.53, 0.03, -1.13]]}, {"site": "O4", "mean": -1.25, "tensor": [[-1.59, 0.8, 0], [0.02, -1.1, -0.28], [-0.44, -0.09, -1.07]]}, {"site": "O5", "mean": -1.6, "tensor": [[-1.16, 0.62, 1.2], [0.32, -1.52, -1.56], [0.26, -1.09, -2.13]]}, {"site": "O6", "mean": -1.38, "tensor": [[-0.78, -0.06, -0.02], [1.01, -1.67, 1.12], [-1.2, 1.2, -1.71]]}, {"site": "F1", "mean": -0.82, "tensor": [[-0.51, -0.04, 0.2], [-0.37, -0.94, 0.25], [0.26, 0.51, -1.0]]}, {"site": "F2", "mean": -0.82, "tensor": [[-0.49, -0.22, 0.3], [-0.21, -1.23, 0.4], [-0.05, 0.23, -0.75]]}], "infrared_active_frequencies_cm-1": [35, 39, 43, 47, 55, 59, 64, 68, 73, 76, 81, 94, 97, 101, 108, 109, 110, 110, 114, 120, 123, 127, 127, 134, 136, 217, 223, 232, 236, 246, 247, 251, 259, 410, 411, 411, 413, 419, 423, 424, 426, 541, 541, 542, 546, 568, 572, 573, 574, 586, 587, 593, 593, 780, 784, 793, 801, 1054, 1054, 1059, 1061, 1136, 1140, 1144, 1145, 1291, 1299, 1308, 1311], "permittivity_that_each_adds": [0.0, 0.04, 0.0, 0.12, 0.0, 0.01, 0.04, 0.0, 0.05, 0.09, 0.0, 0.01, 0.0, 0.02, 0.06, 0.08, 0.01, 0.0, 0.01, 0.19, 0.0, 0.27, 0.03, 0.01, 0.0, 0.25, 0.2, 0.12, 0.14, 0.0, 0.04, 0.03, 0.04, 0.0, 0.0, 0.0, 0.0, 0.0, 0.0, 0.0, 0.0, 0.02, 0.0, 0.02, 0.0, 0.04, 0.02, 0.0, 0.0, 0.02, 0.0, 0.0, 0.0, 0.04, 0.06, 0.01, 0.01, 0.03, 0.03, 0.0, 0.0, 0.14, 0.13, 0.0, 0.06, 0.07, 0.0, 0.0, 0.0], "other_optical_frequencies_cm-1": [47, 51, 55, 57, 64, 71, 75, 80, 85, 87, 88, 92, 92, 110, 111, 114, 135, 155, 161, 173, 200, 202, 211, 217, 400, 402, 404, 405, 408, 415, 418, 422, 538, 539, 542, 547, 561, 564, 569, 571, 576, 579, 583, 584, 787, 797, 802, 821, 1057, 1061, 1064, 1065, 1116, 1128, 1203, 1216, 1296, 1298, 1317, 1339], "highest_polar_longitudinal_frequency_cm-1": 1347}, "ground_state": {"method": "r²SCAN", "program": "dft", "energy_above_hull_meV_per_atom": 0, "magnetic_order": "ferromagnetic", "kind_of_order_is_decided_in_this_method": false}, "notes_on_the_results": {"notes": ["Of the 2.60 that the ions add to the mean permittivity, 0.27 comes from the vibration at 127 cm⁻¹ (kinetic energy 51% O and 34% Ag) and 0.25 from that at 217 cm⁻¹ (50% O, 38% Ag and 11% S). The lowest vibration that adds 0.1 or more is at 47 cm⁻¹ (35% O, 33% Ag, 17% F and 15% S), and adds 0.12. The polar vibrations' mean frequency, weighted by what each adds and taken over inverse squares, is 127 cm⁻¹. That leaves out those under 47 cm⁻¹, which together add only 0.04.", "The lowest optical vibration's kinetic energy is 38% Ag, 26% O, 20% F and 15% S, and the highest one's 56% O and 44% S.", "Where the gap without exact exchange is narrow or closed, as it is here, HSE06's electronic permittivity can be far off.", "The structure's symmetry forbids piezoelectricity.", "For comparison, the crystal was relaxed again and calculated wholly in PBEsol, with a U of 5 eV on Ag. Its volume there is 3.1% larger. Its gap on the k-mesh is then 0.49 eV. That gives a mean electronic permittivity of 4.34 and a static one of 7.59, with the lowest vibration at 32 cm⁻¹. That relaxation, and any run in PBEsol with phonons or Berry phases, count in this record's times, but not in its values.", "The remaining notes are on the crystal's structure and ground state.", "The magnetic order is undecided, since the lowest states are too close to rank with confidence.", "Without a U, the gap in r²SCAN of a compound with moments on an open d shell can be several times too narrow."]}, "run_times": {"this_property": ["r²SCAN finite-difference Γ-point phonons with their ground state (44 atoms, 36 k-points, spin-polarised): 80 min on 16 vCPUs (AMD EPYC).", "r²SCAN single point with Berry-phase polarisation, 67 runs (44 atoms, 100 k-points, spin-polarised): 4.9 to 14 min each on 16 vCPUs (AMD EPYC), summing to 11 h.", "HSE06 single point (44 atoms, 18 k-points, spin-polarised): 2.2 min on 16 vCPUs (AMD EPYC).", "HSE06 DFPT permittivity and Born charges with their ground state (44 atoms, 18 k-points, further k-points of its own for the field's response, spin-polarised): 21 min on 32 vCPUs (AMD EPYC).", "PBEsol+U single point, 3 runs (44 atoms, spin-polarised): from 12 s (16 k-points) to 39 s (64 k-points) on 16 vCPUs (AMD EPYC), summing to 66 s.", "PBEsol+U search for the lowest filling of the orbitals (44 atoms, 6 k-points, spin-polarised, light settings): 2.4 min on 4 vCPUs (AMD EPYC).", "PBEsol+U relaxation, 3 runs (44 atoms, spin-polarised): from 46 s (30 k-points, 4 steps) to 50 s (30 k-points, 7 steps) on 16 vCPUs (AMD EPYC), summing to 2.4 min.", "PBEsol+U single point with band energies, 2 runs (44 atoms, 64 k-points, spin-polarised): 42 s (bands at 11 k-points) and 78 s (bands at 76 k-points) on 16 vCPUs (AMD EPYC).", "PBEsol+U DFPT Γ-point phonons, permittivity and Born charges with their ground state (44 atoms, 36 k-points, 6×6×6 k-mesh for the field's response in a reduced basis, spin-polarised): 86 min on 32 vCPUs (AMD EPYC).", "Together these used 257 vCPU-hours."]}}